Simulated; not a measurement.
{"formula": "Sr2GaN", "space_group": "Pnma", "property": "Bader charges", "method": {"name": "r²SCAN+rVV10, with Bader's analysis of the density", "program": "our DFT code", "known_error": "In our tests on over 100 crystals, our DFT code's and VASP's mean charges of an element differed by 0.01 e in the median, and by about 0.3 e at most, in perchlorates, where our DFT code's match a calculation with all the electrons."}, "notes": ["A Bader charge is not an oxidation state: in a salt it's usually smaller, and in an alloy it also counts how the atoms share the space.", "Our own script averages the atoms' charges, and gives any maximum of the density on a bond between two like atoms of a non-metal or metalloid to those atoms.", "Electrons between the atoms, as in an electride, count as an atom's unless the density has a maximum there."], "values": {"mean_charges_e": {"Sr": 1.32, "Ga": -0.84, "N": -1.81}, "mean_basin_volumes_Å3": {"Sr": 20.6, "Ga": 37.5, "N": 17.9}}, "structure": {"cell": {"a": 7.238, "b": 5.318, "c": 10.036}, "sites": [["Sr", "4c", 0.047, 0.25, 0.2133], ["Sr", "4c", 0.1488, 0.25, 0.5737], ["Ga", "4c", 0.2018, 0.25, 0.914], ["N", "4c", 0.3471, 0.25, 0.0748]], "relaxed_in": "r²SCAN+rVV10", "starting_structure": "a calculated one from the Alexandria database"}, "ground_state": {"method": "r²SCAN+rVV10", "program": "our DFT code", "energy_above_hull_meV_per_atom": 37, "magnetic_order": "none"}, "run_times": {"this_property": ["Our DFT code, r²SCAN+rVV10 single point with Bader charges (16 atoms, 240 k-points): 22 s on 16 vCPUs (AMD EPYC)."]}}